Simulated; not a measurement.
{"formula": "Zn2SnO4", "space_group": "P4_122", "property": "barrier to an ion's migration", "of": {"ion": "Zn", "charge": 2, "mechanism": "interstitial", "path": "the easiest"}, "method": {"name": "HSE06 in a supercell, on paths from nudged elastic bands in the learned potential PET-MAD", "program": "The DFT code, with UPET 0.3.1 and ASE 3.30 for the paths", "known_error": "In our tests on 21 barriers of charged defects in insulators, nearly all of them vacancies, HSE06 missed the measured one by 0.16 eV on average and was too low in 17, where r²SCAN missed by 0.13 eV."}, "notes": ["The barrier is the least energy, above the lowest form of one isolated interstitial, at which the hops that were found join into an endless path. The energy to make the interstitial, its binding to other defects, and zero-point motion are left out.", "The supercell has 56 atoms and repeats every 8.7 Å, with the crystal's lattice held. The interstitial is made by adding Zn²⁺, against a uniform background charge, so no polaron goes with it. The lattice is r²SCAN's, and HSE06's own could give another barrier. The potential has no notion of charge, so its own energies may be those of another charge.", "The potential's own values, the hops' lengths and the size corrections come from structures that the learned potential PET-MAD relaxed and DFT didn't. The potential was trained on r²SCAN, and has no notion of charge.", "Each energy has its own size correction, for the strain between the defect and its periodic copies, which the potential finds in a cell of 280 atoms.", "HSE06 samples the supercell's whole zone with one special k-point.", "An element's sites are numbered in the order in which the structure lists them.", "Fixed settings of the search for hops, unless a run says otherwise: BFGS relaxes the defect's forms to 0.015 eV/Å or for 150 steps, whichever comes first. A band starts with 5 to 9 images between its ends, and has springs of 1 eV/Å² and the improved tangent. FIRE moves it to 0.3 eV/Å or for 25 steps, and then, with its top image climbing and looser limits for the others, to 0.04 eV/Å or for 80 steps. A band that passes a resting place is split there. A top image that hasn't settled is then moved on its own, by BFGS. A hop is given up if its ends relax to other places, if over 0.12 eV/Å is left on its top image, or if an atom jumps over 2.2 Å between images. In a larger cell BFGS relaxes each form and saddle to 0.01 eV/Å or for 110 steps, with a saddle kept from moving along its band. Any band still running 120 minutes into the search is stopped, and so is any relaxation at 180 minutes.", "Fixed settings of DFT's correction of a hop: it takes up to 10 quasi-Newton steps, which start from the potential's force constants and move no atom over 0.2 Å. They end once the next is predicted to change the energy by under 0.02 eV, or 0.06 after the last that is allowed, and that change is added. A saddle whose first forces reach 0.15 eV/Å (rms) is also tested by a step off it, if any step is left. HSE06 takes its own such steps after the semilocal functional's, from that one's geometry and force constants wherever it has settled the cell.", "The values leave out spin–orbit coupling.", "The remaining notes are on the crystal's structure and ground state.", "The gap of an oxide of Zn, Cd, In or tetravalent Sn in r²SCAN is often half the real one."], "caution": "Some of these results are doubtful; see the notes after them.", "values": {"barrier_eV": 0.4, "path_crosses_the_crystal": "along c", "hops_calculated_in_DFT": [{"between": "form A and form E", "length_Å": 1.37, "saddle_above_the_lowest_form_eV": 0.35}, {"between": "form B and form E", "length_Å": 1.43, "saddle_above_the_lowest_form_eV": 0.39}, {"between": "form B and form D", "atoms_move_by_Å": [1.6, 1.43], "saddle_above_the_lowest_form_eV": 0.4}, {"between": "form A and form D", "atoms_move_by_Å": [1.63, 1.37], "saddle_above_the_lowest_form_eV": 0.43}], "energy_above_the_lowest_form_eV": {"the form that turned up along a path": 0.0, "form A": 0.19, "form D": 0.27, "form E": 0.35}, "neighbours_of_the_ion_that_moves_farthest": {"at_the_limiting_saddle": "3 O at 1.83 to 2.00 Å and 4 Zn at 2.63 to 2.72 Å", "nearest_other_atom_there": "O at 2.68 Å", "nearest_O_there_had_they_not_moved": "1.74 to 2.05 Å"}, "size_correction_in_the_barrier_eV": 0.03, "by_the_learned_potential_alone": {"barrier_eV": 0.43, "energies_along_the_limiting_hop_without_size_correction_eV": [0.14, 0.25, 0.4, 0.38, 0.37, 0.36, 0.26], "limiting_hop_bows_by_Å": 0.2}}, "structure": {"cell": {"a": 6.133, "c": 8.616}, "sites": [["Zn", "4a", 0, 0.2248, 0], ["Zn", "4c", 0.2539, 0.2539, 0.375], ["Sn", "4b", 0.5, 0.2339, 0], ["O", "8d", 0.0103, 0.2553, 0.756], ["O", "8d", 0.2574, 0.4775, 0.9901]], "relaxed_in": "r²SCAN", "starting_structure": "a calculated one from the Alexandria database"}, "ground_state": {"method": "r²SCAN", "program": "dft", "energy_above_hull_meV_per_atom": 8, "magnetic_order": "none"}, "notes_on_the_results": {"notes": ["As the potential relaxes it, without DFT, the interstitial can rest in several forms. The lowest turned up only along one of the paths, and is a pair of Zn atoms 2.50 Å apart, in place of one on a site of Zn2. Form A, which is 0.13 eV higher, is a pair of Zn atoms 2.52 Å apart, in place of one on a site of Zn2. Form B, which is 0.18 eV higher, is a pair of Zn atoms 2.52 Å apart, in place of one on a site of Zn2. Form C, which is 0.26 eV higher, is a pair of Zn atoms 2.52 Å apart, in place of one on a site of Zn2. Form D, which is 0.30 eV higher, is at (0.01, 0.01, 0.37), with 4 O at 1.91 to 1.96 Å and 3 Zn at 2.42 to 2.47 Å. Form E, which is 0.30 eV higher, is at (0.18, 0.00, 0.25), with 4 O at 1.95 to 2.05 Å and 3 Zn at 2.32 to 2.70 Å. Form F is 0.44 eV higher.", "For comparison, r²SCAN by the DFT code puts the limiting saddle 0.39 eV above the same form of the interstitial, with the same correction for the cell's size, where HSE06 has 0.40.", "On the interstitial as r²SCAN had relaxed it, HSE06 found forces of 0.17 eV/Å (rms), and took 1 step, which moved atoms by up to 0.02 Å. On the saddle as r²SCAN had relaxed it, HSE06 found forces of 0.16 eV/Å (rms), and took 1 step, which moved atoms by up to 0.06 Å.", "HSE06's barrier was sought only for the easiest path. In the semilocal functional, the easiest path takes 0.39 eV, and joining hops into one network in all three directions takes 0.52 eV, by a calculation that rests partly on structures which only the potential relaxed.", "In the supercell the potential has 0.40 eV for the saddle that limits its own easiest path, and on the same structures, with no atom moved, a second potential, PET-OMat, has 0.37 eV.", "The search follows a limited number of forms and hops, and can miss a lower path. Of 37 candidate hops, 18 were followed to a saddle, and 8 of those proved to be several hops in a row."]}, "run_times": {"this_property": ["HSE06 single point, 21 runs: from 41 s (28 atoms, 8 k-points) to 94 s (57 atoms, 1 k-point, charged cell) on 16 vCPUs (AMD EPYC), summing to 25 min.", "r²SCAN single point, 17 runs: from 7 s (28 atoms, 8 k-points) to 26 s (57 atoms, 1 k-point, charged cell) on 4 vCPUs (AMD EPYC), summing to 5.3 min.", "The learned potential PET-MAD, relaxations and nudged elastic bands for an interstitial's hops (57 atoms, at least 18 paths, minima and saddles relaxed again with 281 atoms): 34 min on 16 vCPUs (AMD EPYC).", "The learned potential PET-MAD, finite-difference Hessian to precondition DFT's steps, 8 runs (57 atoms): 44 to 58 s each on 4 vCPUs (AMD EPYC), summing to 7.2 min.", "Together these used 17 vCPU-hours."]}}